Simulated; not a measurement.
{"formula": "Sr3Ir4Si4", "space_group": "Immm", "property": "Bader charges", "method": {"name": "r²SCAN, with Bader's analysis of the density", "program": "our DFT code", "known_error": "In our tests on over 100 crystals, our DFT code's and VASP's mean charges of an element differed by 0.01 e in the median, and by about 0.3 e at most, in perchlorates, where our DFT code's match a calculation with all the electrons."}, "notes": ["Sites are numbered by element in the order of the structure's list, and are given only where an element's atoms differ by 0.05 e or more.", "A Bader charge is not an oxidation state: in a salt it's usually smaller, and in an alloy it also counts how the atoms share the space.", "Our own script averages the atoms' charges, and gives any maximum of the density on a bond between two like atoms of a non-metal or metalloid to those atoms.", "Electrons between the atoms, as in an electride, count as an atom's unless the density has a maximum there.", "The values leave out spin–orbit coupling."], "structure": {"cell": {"a": 4.02, "b": 4.41, "c": 24.606}, "sites": [["Sr", "2a", 0, 0, 0], ["Sr", "4j", 0.5, 0, 0.1441], ["Ir", "4i", 0, 0, 0.2492], ["Ir", "4j", 0.5, 0, 0.3992], ["Si", "4i", 0, 0, 0.4506], ["Si", "4j", 0.5, 0, 0.2999]], "relaxed_in": "r²SCAN", "starting_structure": "a calculated one from the Alexandria database"}, "values": {"mean_charges_e": {"Sr": 1.39, "Ir": -1.61, "Si": 0.57}, "charges_of_unlike_sites_e": {"Ir1": -1.42, "Ir2": -1.79, "Si1": 0.09, "Si2": 1.04}, "mean_basin_volumes_Å3": {"Sr": 17.1, "Ir": 26.2, "Si": 15.4}}, "ground_state": {"method": "r²SCAN", "program": "our DFT code", "energy_above_hull_meV_per_atom": 82, "magnetic_order": "none"}, "notes_on_the_results": {"notes": ["The remaining notes are on the crystal's structure and ground state.", "Another structure of this formula, one built by analogy with a form of Ca₃Ir₄Si₄, in space group I-43m, lies 69 meV per atom below the crystal."]}, "run_times": {"this_property": ["Our DFT code, r²SCAN single point with Bader charges (11 atoms, 392 k-points): 80 s on 4 vCPUs (Intel Xeon)."]}}